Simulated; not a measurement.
{"formula": "AuP", "space_group": "Imma", "property": "Bader charges", "method": {"name": "r²SCAN, with Bader's analysis of the density", "program": "our DFT code", "known_error": "In our tests on over 100 crystals, our DFT code's and VASP's mean charges of an element differed by 0.01 e in the median, and by about 0.3 e at most, in perchlorates, where our DFT code's match a calculation with all the electrons."}, "notes": ["A Bader charge is not an oxidation state: in a salt it's usually smaller, and in an alloy it also counts how the atoms share the space.", "Our own script averages the atoms' charges, and gives any maximum of the density on a bond between two like atoms of a non-metal or metalloid to those atoms.", "The values leave out spin–orbit coupling."], "structure": {"cell": {"a": 3.28, "b": 8.631, "c": 6.446}, "sites": [["Au", "4a", 0, 0, 0], ["P", "4e", 0, 0.25, 0.136]], "relaxed_in": "r²SCAN", "starting_structure": "a calculated one from the Alexandria database"}, "values": {"mean_charges_e": {"Au": -0.08, "P": 0.08}, "mean_basin_volumes_Å3": {"Au": 28.0, "P": 17.6}}, "ground_state": {"method": "r²SCAN", "program": "our DFT code", "energy_above_hull_meV_per_atom": 0, "magnetic_order": "none"}, "notes_on_the_results": {"notes": ["The remaining notes are on the crystal's structure and ground state.", "At its size, the gap in r²SCAN is typically 20 to 40% too narrow, by our tests, and can be under half the real one."]}, "run_times": {"this_property": ["Our DFT code, r²SCAN single point with Bader charges (4 atoms, 432 k-points): 5 s on 4 vCPUs (AMD EPYC)."]}}